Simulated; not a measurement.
{"formula": "RbSr2BiO5", "space_group": "Immm", "property": "effective masses", "method": {"name": "r²SCAN without spin–orbit coupling or phonons, as the bare bands' conductivity masses, averaged over each edge's carriers at 300 K", "program": "The DFT code and BoltzTraP2 26.3.1", "known_error": "We have no test on bands as narrow as its holes', whose masses depend strongly on the functional, and whose real carriers often hop as small polarons, while in our tests the electrons' masses of 12 semiconductors were 8% off HSE06's."}, "notes": ["A carrier's mass is the harmonic mean over directions.", "The distance to the next band is the least at one k-point, among the states within 0.1 eV of the edge.", "Spin–orbit coupling on its heavy atoms can change the masses markedly.", "Coordinates of k are in the reciprocal axes of the conventional cell.", "The remaining notes are on the crystal's structure and ground state.", "The gap in r²SCAN is typically 20 to 30% too narrow, by our tests."], "values": {"electron_mass_mₑ": 0.62, "electron_masses_by_direction_mₑ": {"along c": 0.51, "along a": 0.52, "along b": 1.1}, "electron_density_of_states_mass_mₑ": 0.63, "effective_density_of_conduction_states_at_300_K_per_cm3": 1.3e+19, "conduction_bottom_at": "Γ", "distance_to_the_next_conduction_band_eV": 3.26, "hole_mass_mₑ": 3.4, "hole_masses_by_direction_mₑ": {"along b": 1.4, "along c": 8.5, "along a": 19}, "hole_density_of_states_mass_mₑ": 8.1, "effective_density_of_valence_states_at_300_K_per_cm3": 5.7e+20, "valence_top_at": "near k = (0.26, 0, 1)", "distance_to_the_next_valence_band_eV": 0.18}, "structure": {"cell": {"a": 4.234, "b": 6.323, "c": 11.595}, "sites": [["Rb", "2a", 0, 0, 0], ["Sr", "4j", 0.5, 0, 0.2779], ["Bi", "2c", 0.5, 0.5, 0], ["O", "2d", 0.5, 0, 0.5], ["O", "8l", 0, 0.2202, 0.3642]], "relaxed_in": "r²SCAN", "starting_structure": "a calculated one from the Alexandria database"}, "ground_state": {"method": "r²SCAN", "program": "dft", "energy_above_hull_meV_per_atom": 0, "magnetic_order": "none"}, "run_times": {"this_property": ["r²SCAN single point with band energies, 2 runs (9 atoms, 72 k-points): 6 s (bands at 1 k-point) and 11 s (bands at 65 k-points) on 4 vCPUs (Intel Xeon).", "r²SCAN single point with band energies, 4 runs (9 atoms, 72 k-points): from 6 s (bands at 284 k-points) to 13 s (bands at 320 k-points) on 16 vCPUs, summing to 36 s.", "BoltzTraP2, band interpolation and Boltzmann transport (9 atoms, 4 bands, 563 irreducible k-points): 6 s on 4 vCPUs (Intel Xeon).", "Together these used 11 vCPU-minutes."]}}